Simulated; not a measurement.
{"series": "Ions by the loss of OH from BMe₃₋ₙ(OH)ₙ, in the gas", "what_changes": "the number of Me ligands that OH replaces, n", "about": "These values are gathered from the members' own records, and the series may have further members that aren't given here. A pair of members is compared in the methods that have both. The methods disagree on it if two put it in opposite orders, each by more than any stated margin, and it's otherwise too close to tell if one is within that margin. Signs are counted likewise. A percentage is null where the mean size is within the margin. Agreement between methods doesn't show that they're right.", "quantities": [{"quantity": "the threshold at 0 K of dissociative attachment, with the electron on what is lost, in eV", "methods_and_checks": ["A threshold is the least energy that an electron has to bring for the parts at rest, with no barrier or resonance calculated, and a negative one means that the step gives out energy. Single points in PySCF, in a triple-zeta basis with diffuse functions (quadruple zeta for CCSD(T)), on ωB97X-D3(BJ) structures, with a shared spin–orbit shift and, unless the value is vertical, zero-point energy. A member may never have been made. Each ion has the lowest form that any start reached. Other isomers weren't searched for, and may lie lower. Thresholds of attachment aren't checked against measurements."], "members": [{"member": "e⁻ + BMe2(OH) → BMe2 + OH⁻", "ωB97M-V": 4.72, "PBE0-D3(BJ)": 4.62, "r²SCAN-D4": 4.5, "B2GP-PLYP-D3(BJ)": 4.59, "CCSD(T)": 4.62}, {"member": "e⁻ + BMe(OH)2 → BMe(OH) + OH⁻", "ωB97M-V": 4.65, "PBE0-D3(BJ)": 4.55, "r²SCAN-D4": 4.45, "B2GP-PLYP-D3(BJ)": 4.51, "CCSD(T)": 4.54}, {"member": "e⁻ + B(OH)3 → B(OH)2 + OH⁻", "ωB97M-V": 4.62, "PBE0-D3(BJ)": 4.53, "r²SCAN-D4": 4.41, "B2GP-PLYP-D3(BJ)": 4.49, "CCSD(T)": 4.52}], "agreement": {"margin": 0.05, "all methods": {"on_each_member's_sign": {"agree": 3, "disagree": 0}, "on_each_pair's_order": {"agree": 1, "disagree": 0, "too_close_to_tell": 2}}, "PBE0-D3(BJ) against ωB97M-V": {"on_each_member's_sign": {"agree": 3, "disagree": 0}, "on_each_pair's_order": {"agree": 2, "disagree": 0, "too_close_to_tell": 1}, "mean_difference": -0.0967, "mean_absolute_difference_as_percent_of_the_mean_size": 2.1, "mean_absolute_difference_in_changes_between_members_as_percent_of_their_mean_size": 10.0}, "r²SCAN-D4 against ωB97M-V": {"on_each_member's_sign": {"agree": 3, "disagree": 0}, "on_each_pair's_order": {"agree": 1, "disagree": 0, "too_close_to_tell": 2}, "mean_difference": -0.21, "mean_absolute_difference_as_percent_of_the_mean_size": 4.5, "mean_absolute_difference_in_changes_between_members_as_percent_of_their_mean_size": 20.0}, "B2GP-PLYP-D3(BJ) against ωB97M-V": {"on_each_member's_sign": {"agree": 3, "disagree": 0}, "on_each_pair's_order": {"agree": 2, "disagree": 0, "too_close_to_tell": 1}, "mean_difference": -0.133, "mean_absolute_difference_as_percent_of_the_mean_size": 2.9, "mean_absolute_difference_in_changes_between_members_as_percent_of_their_mean_size": 10.0}, "CCSD(T) against ωB97M-V": {"on_each_member's_sign": {"agree": 3, "disagree": 0}, "on_each_pair's_order": {"agree": 2, "disagree": 0, "too_close_to_tell": 1}, "mean_difference": -0.103, "mean_absolute_difference_as_percent_of_the_mean_size": 2.2, "mean_absolute_difference_in_changes_between_members_as_percent_of_their_mean_size": 10.0}}}, {"quantity": "the threshold at 0 K of dissociative ionisation, in eV", "methods_and_checks": ["A threshold is the least energy that an electron has to bring for the parts at rest, with no barrier or resonance calculated, and a negative one means that the step gives out energy. Single points in PySCF, in a triple-zeta basis with diffuse functions (quadruple zeta for CCSD(T)), on ωB97X-D3(BJ) structures, with a shared spin–orbit shift and, unless the value is vertical, zero-point energy. A member may never have been made. Each ion has the lowest form that any start reached. Other isomers weren't searched for, and may lie lower. The check that follows covers only the members that are marked as within it. On 16 measured thresholds of dissociative ionisation (of halomethanes, three hydrides and three carbonyls), ωB97M-V is off by a mean of 0.25 eV (2.1%), which passes the limit of 3% that was set beforehand, as do its trends."], "members": [{"member": "e⁻ + BMe2(OH) → BMe2⁺ + OH + 2 e⁻", "ωB97M-V": 12.29, "PBE0-D3(BJ)": 12.27, "r²SCAN-D4": 12.22, "B2GP-PLYP-D3(BJ)": 12.32, "CCSD(T)": 12.46}, {"member": "e⁻ + BMe(OH)2 → BMe(OH)⁺ + OH + 2 e⁻", "ωB97M-V": 12.38, "PBE0-D3(BJ)": 12.39, "r²SCAN-D4": 12.36, "B2GP-PLYP-D3(BJ)": 12.4, "CCSD(T)": 12.53}, {"member": "e⁻ + B(OH)3 → B(OH)2⁺ + OH + 2 e⁻", "ωB97M-V": 12.96, "PBE0-D3(BJ)": 12.96, "r²SCAN-D4": 12.94, "B2GP-PLYP-D3(BJ)": 12.98, "CCSD(T)": 13.11}], "agreement": {"margin": 0.05, "all methods": {"on_each_member's_sign": {"agree": 3, "disagree": 0}, "on_each_pair's_order": {"agree": 3, "disagree": 0}}, "PBE0-D3(BJ) against ωB97M-V": {"on_each_member's_sign": {"agree": 3, "disagree": 0}, "on_each_pair's_order": {"agree": 3, "disagree": 0}, "mean_difference": -0.00333, "mean_absolute_difference_as_percent_of_the_mean_size": 0.1, "mean_absolute_difference_in_changes_between_members_as_percent_of_their_mean_size": 4.5}, "r²SCAN-D4 against ωB97M-V": {"on_each_member's_sign": {"agree": 3, "disagree": 0}, "on_each_pair's_order": {"agree": 3, "disagree": 0}, "mean_difference": -0.0367, "mean_absolute_difference_as_percent_of_the_mean_size": 0.3, "mean_absolute_difference_in_changes_between_members_as_percent_of_their_mean_size": 7.5}, "B2GP-PLYP-D3(BJ) against ωB97M-V": {"on_each_member's_sign": {"agree": 3, "disagree": 0}, "on_each_pair's_order": {"agree": 3, "disagree": 0}, "mean_difference": 0.0233, "mean_absolute_difference_as_percent_of_the_mean_size": 0.2, "mean_absolute_difference_in_changes_between_members_as_percent_of_their_mean_size": 1.5}, "CCSD(T) against ωB97M-V": {"on_each_member's_sign": {"agree": 3, "disagree": 0}, "on_each_pair's_order": {"agree": 3, "disagree": 0}, "mean_difference": 0.157, "mean_absolute_difference_as_percent_of_the_mean_size": 1.2, "mean_absolute_difference_in_changes_between_members_as_percent_of_their_mean_size": 3.0}}}, {"quantity": "the threshold at 0 K of dissociative attachment, with the electron on what remains, in eV", "methods_and_checks": ["A threshold is the least energy that an electron has to bring for the parts at rest, with no barrier or resonance calculated, and a negative one means that the step gives out energy. Single points in PySCF, in a triple-zeta basis with diffuse functions (quadruple zeta for CCSD(T)), on ωB97X-D3(BJ) structures, with a shared spin–orbit shift and, unless the value is vertical, zero-point energy. A member may never have been made. Each ion has the lowest form that any start reached. Other isomers weren't searched for, and may lie lower. Thresholds of attachment aren't checked against measurements."], "members": [{"member": "e⁻ + BMe2(OH) → BMe2⁻ + OH", "ωB97M-V": 6.37, "PBE0-D3(BJ)": 6.31, "r²SCAN-D4": 6.27, "B2GP-PLYP-D3(BJ)": 6.37, "CCSD(T)": 6.23}, {"member": "e⁻ + BMe(OH)2 → BMe(OH)⁻ + OH", "ωB97M-V": 6.16, "PBE0-D3(BJ)": 6.14, "r²SCAN-D4": 6.11, "B2GP-PLYP-D3(BJ)": 6.19, "CCSD(T)": 6.07}, {"member": "e⁻ + B(OH)3 → B(OH)2⁻ + OH", "ωB97M-V": 5.76, "PBE0-D3(BJ)": 5.78, "r²SCAN-D4": 5.75, "B2GP-PLYP-D3(BJ)": 5.83, "CCSD(T)": 5.74}], "agreement": {"margin": 0.05, "all methods": {"on_each_member's_sign": {"agree": 3, "disagree": 0}, "on_each_pair's_order": {"agree": 3, "disagree": 0}}, "PBE0-D3(BJ) against ωB97M-V": {"on_each_member's_sign": {"agree": 3, "disagree": 0}, "on_each_pair's_order": {"agree": 3, "disagree": 0}, "mean_difference": -0.02, "mean_absolute_difference_as_percent_of_the_mean_size": 0.5, "mean_absolute_difference_in_changes_between_members_as_percent_of_their_mean_size": 13.1}, "r²SCAN-D4 against ωB97M-V": {"on_each_member's_sign": {"agree": 3, "disagree": 0}, "on_each_pair's_order": {"agree": 3, "disagree": 0}, "mean_difference": -0.0533, "mean_absolute_difference_as_percent_of_the_mean_size": 0.9, "mean_absolute_difference_in_changes_between_members_as_percent_of_their_mean_size": 14.8}, "B2GP-PLYP-D3(BJ) against ωB97M-V": {"on_each_member's_sign": {"agree": 3, "disagree": 0}, "on_each_pair's_order": {"agree": 3, "disagree": 0}, "mean_difference": 0.0333, "mean_absolute_difference_as_percent_of_the_mean_size": 0.5, "mean_absolute_difference_in_changes_between_members_as_percent_of_their_mean_size": 11.5}, "CCSD(T) against ωB97M-V": {"on_each_member's_sign": {"agree": 3, "disagree": 0}, "on_each_pair's_order": {"agree": 3, "disagree": 0}, "mean_difference": -0.0833, "mean_absolute_difference_as_percent_of_the_mean_size": 1.4, "mean_absolute_difference_in_changes_between_members_as_percent_of_their_mean_size": 19.7}}}]}